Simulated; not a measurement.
{"formula": "ZnGa2Te2S2", "space_group": "P1", "property": "piezoelectric response", "method": {"name": "r²SCAN+rVV10, from the Berry phases and stresses of strained cells, the Born charges and the vibrations at Γ, at 0 K, with the response to a field in r²SCAN", "program": "dft", "known_error": "In our tests of r²SCAN on three crystals like wurtzite, d₃₃ was 2 to 20% from the measured one, and a soft crystal's coefficients, or those whose electrons' and atoms' parts largely cancel, can be much further off."}, "notes": ["The coefficients are the independent ones of one domain, in Voigt's notation, with x along a and y in the plane of a and b. e is for a held strain, and d for a free crystal. Both change sign in the inverted crystal.", "The values leave out spin–orbit coupling.", "The remaining notes are on the crystal's structure and ground state.", "The gap in r²SCAN+rVV10 is typically 20 to 30% too narrow, by our tests."], "caution": "Some of these results are doubtful; see the notes after them.", "structure": {"cell": {"a": 5.531, "b": 5.727, "c": 6.741, "alpha": 113.03, "beta": 113.61, "gamma": 90.2}, "sites": [["Zn", "1a", 0, 0, 0], ["Ga", "1a", 0.2795, 0.7742, 0.4919], ["Ga", "1a", 0.4944, 0.5486, 0.9857], ["Te", "1a", 0.092, 0.1563, 0.7146], ["Te", "1a", 0.864, 0.3994, 0.2704], ["S", "1a", 0.3802, 0.8897, 0.2371], ["S", "1a", 0.6279, 0.6567, 0.7453]], "relaxed_in": "r²SCAN+rVV10", "starting_structure": "a calculated one from the Open Quantum Materials Database"}, "values": {"largest_longitudinal_e_C_per_m2": 0.17, "largest_longitudinal_d_pC_per_N": 2.5, "largest_shear_d_pC_per_N": 4.3, "size_of_hydrostatic_d_pC_per_N": 1.1, "largest_longitudinal_g_mV_m_per_N": 27.1, "largest_thickness_coupling_k2_percent": 0.3, "largest_shear_thickness_coupling_k2_percent": 0.6, "largest_clamped_film_e31f_C_per_m2": 0.11, "largest_harvesting_figure_GPa": 0.14, "e_C_per_m2": {"e11": 0.08, "e12": 0.03, "e13": 0.04, "e14": -0.03, "e15": 0.03, "e16": -0.02, "e21": -0.01, "e22": 0.03, "e23": 0.01, "e24": -0.03, "e25": -0.07, "e26": 0.04, "e31": 0.0, "e32": -0.01, "e33": 0.0, "e34": 0.04, "e35": 0.07, "e36": -0.1}, "d_pC_per_N": {"d11": 1.8, "d12": -0.4, "d13": -0.3, "d14": -1.0, "d15": 1.0, "d16": -0.4, "d21": -0.5, "d22": 0.6, "d23": 0.0, "d24": -0.7, "d25": -1.9, "d26": 1.1, "d31": 0.0, "d32": -0.2, "d33": 0.2, "d34": 1.0, "d35": 1.9, "d36": -2.8}}, "ground_state": {"method": "r²SCAN+rVV10", "program": "dft", "energy_above_hull_meV_per_atom": 38, "magnetic_order": "none"}, "notes_on_the_results": {"notes": ["Elastic constants, with the atoms free and no field: C₁₁ = 60.1, C₁₂ = 31.6, C₁₃ = 36.6, C₂₂ = 67.7, C₂₃ = 35.7, C₃₃ = 73.1, C₄₄ = 40.7, C₅₅ = 38.0 and C₆₆ = 34.8 GPa, among others.", "The longitudinal e is largest in size along (x, y, z) = (−0.50, −0.61, 0.61), at −0.17 C/m². Of that, +0.62 comes from the electrons with the atoms held, and −0.79 from the atoms' shifts.", "A plate's most nearly longitudinal thickness vibration has a coupling k² of up to 0.3%, with the plate's normal along (x, y, z) = (0.88, −0.26, 0.39). Along it, the static permittivity with the cell held is 10.2, and the stiffness against stretching is 78 GPa. A shear thickness vibration's k² is up to 0.6%, with the normal along (x, y, z) = (0.23, −0.65, 0.73). Its motion is along (x, y, z) = (0.98, 0.17, −0.12), with an e of 0.15 C/m² in size and a stiffness at zero field of 34.0 GPa. The static permittivity along that normal is 10.9.", "In a film that its substrate holds in the plane, the transverse coefficient e₃₁,f, which is the charge on its faces for a stretch in the plane, is up to 0.11 C/m² in size, with the film's normal along (x, y, z) = (0.77, −0.31, 0.56). With that normal, e₃₁,f is −0.11 C/m² for a stretch along (x, y, z) = (0.61, 0.61, −0.50), against −0.04 for one across that. Of the −0.11, +0.25 comes from the electrons with the atoms held, and −0.36 from the atoms' shifts. The harvesting figure e₃₁,f²/ε is up to 0.14 GPa, with the normal along (x, y, z) = (0.77, −0.32, 0.55), where the film's relative permittivity is 10.5.", "In size, the largest longitudinal d is 2.5 pC/N, along (x, y, z) = (0.84, −0.33, 0.43). The largest voltage coefficient g of a plate with electrodes on its faces, which is d over the free crystal's permittivity, both along its normal, is 27.1 mV m/N, along (x, y, z) = (0.87, −0.32, 0.39). The largest shear coefficient of any cut is 4.3 pC/N in size, with the field along (x, y, z) = (0.21, −0.66, 0.72), and the shear in a plane that contains the field. The hydrostatic coefficient, which is the polarisation that an equal pressure on all sides gives, is 1.1 pC/N in size.", "The electrons' and the atoms' parts largely cancel, so e and the figures that follow from it are rough."]}, "run_times": {"this_property": ["r²SCAN+rVV10 finite-difference Γ-point phonons with their ground state (7 atoms, 96 k-points): 2.6 min on 16 vCPUs (Intel Xeon).", "r²SCAN DFPT permittivity and Born charges with their ground state (7 atoms, 96 k-points, further k-points of its own for the field's response): 65 s on 16 vCPUs (Intel Xeon).", "r²SCAN+rVV10 single point with Berry-phase polarisation, 13 runs (7 atoms, 180 k-points): 9 to 26 s each on 16 vCPUs (Intel Xeon), summing to 3.0 min.", "Together these used 1.8 vCPU-hours."]}}